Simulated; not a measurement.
{"formula": "NiPSe", "space_group": "P2_13", "property": "orbital make-up of the electronic states", "method": {"name": "r²SCAN, with Löwdin's projections of the states", "program": "our DFT code", "known_error": "In our tests on 61 crystals, our DFT code and VASP agreed within 0.05 eV on a centre and 1 point on a share nine times in ten, but another choice of orbitals often changes a share by 10 to 60% of itself, and typically moves a centre by 0.1 eV, or by 0.3 for an early metal's d and 0.7 for a metal's p."}, "notes": ["Our DFT code projects the states on free atoms' orbitals, made orthogonal by Löwdin's method, and our own script averages over energy, so counts and shares are approximate.", "A shell's centre is the mean energy of the middle 80% of its filled states, over all its element's atoms, and its marks are the means around their 10% and 90% points. Its count includes its share of the bonds, so a formally empty shell has one too.", "Energies are from the Fermi level, and states are counted down to −12 eV, or −17 for P 3p and Se 4p. A shell may have gaps between its marks, so its centre is a mean and needn't be a level. Weight in a distant band can pull a mark far out, and the centre too.", "Densities of states are of both spins, and are converged to about 5%, except beside narrow peaks and in dips. Those at the Fermi level are averaged over about 0.1 eV, so beside a steep edge they take in its tail.", "The rest of the states lies in shells that aren't named, such as most elements' outer s, or in no orbital, as between the atoms. Most metals' empty p shells aren't projected on, so their neighbours' counts and shares take in part of that weight.", "These states are calculated without spin–orbit coupling, which would split Se 4p."], "structure": {"cell": {"a": 5.698}, "sites": [["Ni", "4a", 0.0145, 0.0145, 0.0145], ["P", "4a", 0.6163, 0.6163, 0.6163], ["Se", "4a", 0.3818, 0.3818, 0.3818]], "relaxed_in": "r²SCAN", "starting_structure": "a calculated one from the Alexandria database"}, "values": {"filled_shells": {"Ni 3d": {"electrons_per_atom": 8.7, "centre_eV": -2.8, "lower_mark_eV": -4.6, "upper_mark_eV": -1.5}, "P 3p": {"electrons_per_atom": 3.4, "centre_eV": -4.36, "lower_mark_eV": -8.5, "upper_mark_eV": -1.7}, "Se 4p": {"electrons_per_atom": 4.3, "centre_eV": -4.58, "lower_mark_eV": -8.2, "upper_mark_eV": -1.6}}, "states_at_the_fermi_level_per_eV_per_atom": 0.54, "mean_states_per_eV_per_atom_in_ranges_from_the_fermi_level": {"−1.5 to 0 eV": 0.26, "−0.3 to 0 eV": 0.61, "0 to 0.3 eV": 0.45, "0 to 1.5 eV": 0.52}, "shares_at_the_fermi_level_percent": {"Ni 3d": 48, "Se 4p": 23, "P 3p": 17, "the rest": 11}, "states_at_the_fermi_level_per_eV_per_atom_of_its_element": {"Ni 3d": 0.78, "P 3p": 0.28, "Se 4p": 0.37}}, "ground_state": {"method": "r²SCAN", "program": "our DFT code", "energy_above_hull_meV_per_atom": 60, "magnetic_order": "none"}, "notes_on_the_results": {"notes": ["Within 1.5 eV of the Fermi level the density of states, per eV and atom and averaged over about 0.1 eV, is highest (0.96) at +0.95 eV. It stays above half of that from +0.78 to +1.33 eV. Unaveraged, it is under 0.002, as in a gap or a very light band, from about −1.21 to −0.71 eV.", "The remaining notes are on the crystal's structure and ground state.", "Another structure of this formula, one built by analogy with a form of PdPSe, in space group Pbcn, lies 31 meV per atom below the crystal."]}, "run_times": {"this_property": ["Our DFT code, r²SCAN single point with density of states (12 atoms, 6×6×6 k-mesh, 12×12×12 k-mesh for the density of states): 25 s on 16 vCPUs (Intel Xeon)."]}}